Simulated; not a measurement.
{"formula": "Sb2Te3", "space_group": "R-3m", "property": "relaxed structure and ground state", "method": {"name": "PBE", "program": "dft", "in_general": "The crystal is relaxed with density functional theory in a plane-wave PAW code, using PBE, a GGA functional, with spin. DFT starts from a learned potential's guess (PET-MAD or PET-OMat) where that lies near the starting structure, and from the starting structure too where the guess goes far. A few collinear magnetic orders are tried wherever a moment survives, and the relaxation keeps the starting symmetry unless such an order lowers it. All this is at 0 K, for perfectly ordered crystals, without zero-point energy, spin–orbit coupling, a Hubbard U or long-range dispersion forces.", "caveats": ["Spin–orbit coupling, which is left out, may narrow or close this gap. In our tests on 257 tellurides, pooled over methods from PBE and r²SCAN to hybrids and G₀W₀, it took 0.2 eV off the gap in the median, and up to 0.6."]}, "structure": {"cell": {"a": 4.333, "c": 31.762}, "sites": [["Sb", "6c", 0, 0, 0.3961], ["Te", "3a", 0, 0, 0], ["Te", "6c", 0, 0, 0.217]], "relaxed_in": "PBE", "starting_structure": "a measured one from the Crystallography Open Database", "before_relaxation": {"space_group": "R-3m", "cell": {"a": 4.264, "c": 30.458}, "sites": [["Sb", "6c", 0, 0, 0.3988], ["Te", "3a", 0, 0, 0], ["Te", "6c", 0, 0, 0.2128]]}}, "values": {"volume_Å3_per_atom": 34.42, "density_g_per_cm3": 6.04, "formation_energy_eV_per_atom": -0.127, "band_gap_eV": 0.26, "least_direct_gap_eV": 0.26, "magnetic_order": "none"}, "measured": ["Measured at 302 K: a = 4.264 Å and c = 30.458 Å (Anderson and Krause, Acta Crystallographica B, 1974; COD 9007590). The relaxed volume is 7.7% larger. In the measured cell, the relaxed fractional coordinates put every atom within 0.13 Å of its measured place."], "notes_on_the_results": {"notes": ["Relaxed Sb₂Te₃: space group R-3m, 5 atoms in the primitive cell, 34.42 Å³ per atom, 6.04 g/cm³", "Neighbours: Sb has 6 Te (3 at 3.03 and 3 at 3.20 Å) [SbTe₆ octahedron, angles 85 to 92°]. Te1 has 6 Sb at 3.20 Å. Te2 has 3 Sb at 3.03 Å.", "The strongest bonds, judged by their lengths, form layers, and the shortest contact between those is Te–Te at 4.06 Å.", "DFT ends in this structure both from the starting structure and from a learned potential's guess.", "Formation energy: −0.127 eV per atom, from rhombohedral Sb (space group R-3m) and trigonal Te (space group P3_121).", "Magnetism: no moments survive from a start with parallel spins.", "Band gap (PBE): 0.26 eV, direct, at Γ. Spin–orbit coupling, which is left out, may narrow or close this gap. In our tests on 257 tellurides, pooled over methods from PBE and r²SCAN to hybrids and G₀W₀, it took 0.2 eV off the gap in the median, and up to 0.6."]}, "run_times": {"this_calculation": ["PBE single point, 2 runs (5 atoms, 64 k-points, spin-polarised): 10 to 17 s each on 4 vCPUs (Intel Xeon).", "PBE relaxation, 5 runs (5 atoms): from 7 s (100 k-points, 4 steps) to 1.8 min (121 k-points, 11 steps) on 4 vCPUs, summing to 3.3 min.", "PBE single point with band energies, 3 runs (5 atoms, 144 k-points): from 7 s (bands at 94 k-points) to 10 s (bands at 35 k-points) on 4 vCPUs (Intel Xeon), summing to 24 s.", "Together these used 16 vCPU-minutes."]}}